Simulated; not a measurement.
{"series": "on hydroxylated β-Ga₂O₃(010), with 5.8 terminal OH and 5.8 bridging OH per nm²: AlL₃ binds at O–H and loses L as HL", "what_changes": "the ligand L", "about": "These values are gathered from the members' own records, and the series may have further members that aren't given here. A pair of members is compared in the methods that have both. The methods disagree on it if two put it in opposite orders, each by more than any stated margin, and it's otherwise too close to tell if one is within that margin. Signs are counted likewise. A percentage is null where the mean size is within the margin. Agreement between methods doesn't show that they're right.", "quantities": [{"quantity": "the barrier from the lowest earlier minimum on the surface to the saddle, in eV", "methods_and_checks": ["Plane-wave PAW DFT on slabs in the DFT code, with no zero-point terms. A learned potential proposed the structures, r²SCAN+rVV10 converged them, and any other method is a single point on those. This sort of step missed our check against measurements. Against 4 measured apparent activation energies, of silanes with silica's OH and of water with Al–CH₃, with zero-point terms added, r²SCAN+rVV10 was off by 0.27 eV on average (31% of their mean size), and too low in 2. On the same structures the error was 0.26 eV (30%) in HSE06-D3(BJ), 0.28 eV (33%) in rev-vdW-DF2, 0.48 eV (56%) in RPBE. Of 5 differences over 0.3 eV between those cases, r²SCAN+rVV10 had the right sign in 3, and was off by 0.45 eV (55%) on average. One reference was measured in supercritical CO₂, and one is our slope through two measured rates. No barrier of a metal precursor, or on a nitride, was checked. As a rough test of energies, one molecule's ligand exchanges in r²SCAN+rVV10 released this share of a whole cycle's measured heat, which includes the film's condensation: 72% for Al₂O₃. RPBE has no dispersion term, so can put a state that dispersion binds, as it does a large adsorbed molecule, far too high. The methods' agreement is therefore also counted without it."], "members": [{"member": "Cl (monomer)", "note": "Its own record lists a doubt. A deeper minimum, in which a bond had already parted, isn't counted. Its largest rise ends at a product far above its lowest. Its barrier is out of a deeper well, in which a ligand has passed to the surface. Its saddle is very loose, or another motion's.", "r²SCAN+rVV10": 1.16, "HSE06-D3(BJ)": 1.15, "rev-vdW-DF2": 1.0, "RPBE": 0.64, "ωB97M-V": 1.13}, {"member": "Me (monomer)", "r²SCAN+rVV10": 0.51, "HSE06-D3(BJ)": 0.55, "rev-vdW-DF2": 0.46, "RPBE": 0.51, "ωB97M-V": 0.67}], "agreement": {"margin": 0.03, "all methods but RPBE": {"on_each_member's_sign": {"agree": 2, "disagree": 0}, "on_each_pair's_order": {"agree": 1, "disagree": 0}}, "all methods": {"on_each_member's_sign": {"agree": 2, "disagree": 0}, "on_each_pair's_order": {"agree": 1, "disagree": 0}}, "HSE06-D3(BJ) against r²SCAN+rVV10": {"on_each_member's_sign": {"agree": 2, "disagree": 0}, "on_each_pair's_order": {"agree": 1, "disagree": 0}, "mean_difference": 0.015, "mean_absolute_difference_as_percent_of_the_mean_size": 3.0, "mean_absolute_difference_in_changes_between_members_as_percent_of_their_mean_size": 7.7}, "rev-vdW-DF2 against r²SCAN+rVV10": {"on_each_member's_sign": {"agree": 2, "disagree": 0}, "on_each_pair's_order": {"agree": 1, "disagree": 0}, "mean_difference": -0.105, "mean_absolute_difference_as_percent_of_the_mean_size": 12.6, "mean_absolute_difference_in_changes_between_members_as_percent_of_their_mean_size": 16.9}, "ωB97M-V against r²SCAN+rVV10": {"on_each_member's_sign": {"agree": 2, "disagree": 0}, "on_each_pair's_order": {"agree": 1, "disagree": 0}, "mean_difference": 0.065, "mean_absolute_difference_as_percent_of_the_mean_size": 11.4, "mean_absolute_difference_in_changes_between_members_as_percent_of_their_mean_size": 29.2}, "RPBE against r²SCAN+rVV10": {"on_each_member's_sign": {"agree": 2, "disagree": 0}, "on_each_pair's_order": {"agree": 1, "disagree": 0}, "mean_difference": -0.26, "mean_absolute_difference_as_percent_of_the_mean_size": 31.1, "mean_absolute_difference_in_changes_between_members_as_percent_of_their_mean_size": 80.0}}}, {"quantity": "the largest rise on the whole way from the reactants to the products, any desorption included, in eV", "methods_and_checks": ["Plane-wave PAW DFT on slabs in the DFT code, with no zero-point terms. A learned potential proposed the structures, r²SCAN+rVV10 converged them, and any other method is a single point on those. This sort of step missed our check against measurements. Against 4 measured apparent activation energies, of silanes with silica's OH and of water with Al–CH₃, with zero-point terms added, r²SCAN+rVV10 was off by 0.27 eV on average (31% of their mean size), and too low in 2. On the same structures the error was 0.26 eV (30%) in HSE06-D3(BJ), 0.28 eV (33%) in rev-vdW-DF2, 0.48 eV (56%) in RPBE. Of 5 differences over 0.3 eV between those cases, r²SCAN+rVV10 had the right sign in 3, and was off by 0.45 eV (55%) on average. One reference was measured in supercritical CO₂, and one is our slope through two measured rates. No barrier of a metal precursor, or on a nitride, was checked. As a rough test of energies, one molecule's ligand exchanges in r²SCAN+rVV10 released this share of a whole cycle's measured heat, which includes the film's condensation: 72% for Al₂O₃. RPBE has no dispersion term, so can put a state that dispersion binds, as it does a large adsorbed molecule, far too high. The methods' agreement is therefore also counted without it."], "members": [{"member": "Cl (monomer)", "note": "Its own record lists a doubt. A deeper minimum, in which a bond had already parted, isn't counted. Its largest rise ends at a product far above its lowest. Its barrier is out of a deeper well, in which a ligand has passed to the surface.", "r²SCAN+rVV10": 1.59, "HSE06-D3(BJ)": 1.55, "rev-vdW-DF2": 1.37, "RPBE": 0.67, "ωB97M-V": 1.53}, {"member": "Me (monomer)", "r²SCAN+rVV10": 0.51, "HSE06-D3(BJ)": 0.55, "rev-vdW-DF2": 0.46, "RPBE": 0.51, "ωB97M-V": 0.67}], "agreement": {"margin": 0.03, "all methods but RPBE": {"on_each_member's_sign": {"agree": 2, "disagree": 0}, "on_each_pair's_order": {"agree": 1, "disagree": 0}}, "all methods": {"on_each_member's_sign": {"agree": 2, "disagree": 0}, "on_each_pair's_order": {"agree": 1, "disagree": 0}}, "HSE06-D3(BJ) against r²SCAN+rVV10": {"on_each_member's_sign": {"agree": 2, "disagree": 0}, "on_each_pair's_order": {"agree": 1, "disagree": 0}, "mean_difference": 0.0, "mean_absolute_difference_as_percent_of_the_mean_size": 3.8, "mean_absolute_difference_in_changes_between_members_as_percent_of_their_mean_size": 7.4}, "rev-vdW-DF2 against r²SCAN+rVV10": {"on_each_member's_sign": {"agree": 2, "disagree": 0}, "on_each_pair's_order": {"agree": 1, "disagree": 0}, "mean_difference": -0.135, "mean_absolute_difference_as_percent_of_the_mean_size": 12.9, "mean_absolute_difference_in_changes_between_members_as_percent_of_their_mean_size": 15.7}, "ωB97M-V against r²SCAN+rVV10": {"on_each_member's_sign": {"agree": 2, "disagree": 0}, "on_each_pair's_order": {"agree": 1, "disagree": 0}, "mean_difference": 0.05, "mean_absolute_difference_as_percent_of_the_mean_size": 10.5, "mean_absolute_difference_in_changes_between_members_as_percent_of_their_mean_size": 20.4}, "RPBE against r²SCAN+rVV10": {"on_each_member's_sign": {"agree": 2, "disagree": 0}, "on_each_pair's_order": {"agree": 1, "disagree": 0}, "mean_difference": -0.46, "mean_absolute_difference_as_percent_of_the_mean_size": 43.8, "mean_absolute_difference_in_changes_between_members_as_percent_of_their_mean_size": 85.2}}}, {"quantity": "the saddle's energy from the gas, in eV", "methods_and_checks": ["Plane-wave PAW DFT on slabs in the DFT code, with no zero-point terms. A learned potential proposed the structures, r²SCAN+rVV10 converged them, and any other method is a single point on those. This sort of step missed our check against measurements. Against 4 measured apparent activation energies, of silanes with silica's OH and of water with Al–CH₃, with zero-point terms added, r²SCAN+rVV10 was off by 0.27 eV on average (31% of their mean size), and too low in 2. On the same structures the error was 0.26 eV (30%) in HSE06-D3(BJ), 0.28 eV (33%) in rev-vdW-DF2, 0.48 eV (56%) in RPBE. Of 5 differences over 0.3 eV between those cases, r²SCAN+rVV10 had the right sign in 3, and was off by 0.45 eV (55%) on average. One reference was measured in supercritical CO₂, and one is our slope through two measured rates. No barrier of a metal precursor, or on a nitride, was checked. As a rough test of energies, one molecule's ligand exchanges in r²SCAN+rVV10 released this share of a whole cycle's measured heat, which includes the film's condensation: 72% for Al₂O₃. RPBE has no dispersion term, so can put a state that dispersion binds, as it does a large adsorbed molecule, far too high. The methods' agreement is therefore also counted without it."], "members": [{"member": "Cl (monomer)", "note": "Its own record lists a doubt. A deeper minimum, in which a bond had already parted, isn't counted. Its largest rise ends at a product far above its lowest. Its barrier is out of a deeper well, in which a ligand has passed to the surface. Its saddle is very loose, or another motion's.", "r²SCAN+rVV10": -2.06, "HSE06-D3(BJ)": -2.1, "rev-vdW-DF2": -1.81, "RPBE": -0.6, "ωB97M-V": -2.1}, {"member": "Me (monomer)", "r²SCAN+rVV10": -1.06, "HSE06-D3(BJ)": -0.98, "rev-vdW-DF2": -0.85, "RPBE": 0.24, "ωB97M-V": -0.86}], "agreement": {"margin": 0.03, "all methods but RPBE": {"on_each_member's_sign": {"agree": 2, "disagree": 0}, "on_each_pair's_order": {"agree": 1, "disagree": 0}}, "all methods": {"on_each_member's_sign": {"agree": 1, "disagree": 1}, "on_each_pair's_order": {"agree": 1, "disagree": 0}}, "HSE06-D3(BJ) against r²SCAN+rVV10": {"on_each_member's_sign": {"agree": 2, "disagree": 0}, "on_each_pair's_order": {"agree": 1, "disagree": 0}, "mean_difference": 0.02, "mean_absolute_difference_as_percent_of_the_mean_size": 3.8, "mean_absolute_difference_in_changes_between_members_as_percent_of_their_mean_size": 12.0}, "rev-vdW-DF2 against r²SCAN+rVV10": {"on_each_member's_sign": {"agree": 2, "disagree": 0}, "on_each_pair's_order": {"agree": 1, "disagree": 0}, "mean_difference": 0.23, "mean_absolute_difference_as_percent_of_the_mean_size": 14.7, "mean_absolute_difference_in_changes_between_members_as_percent_of_their_mean_size": 4.0}, "ωB97M-V against r²SCAN+rVV10": {"on_each_member's_sign": {"agree": 2, "disagree": 0}, "on_each_pair's_order": {"agree": 1, "disagree": 0}, "mean_difference": 0.08, "mean_absolute_difference_as_percent_of_the_mean_size": 7.7, "mean_absolute_difference_in_changes_between_members_as_percent_of_their_mean_size": 24.0}, "RPBE against r²SCAN+rVV10": {"on_each_member's_sign": {"agree": 1, "disagree": 1}, "on_each_pair's_order": {"agree": 1, "disagree": 0}, "mean_difference": 1.38, "mean_absolute_difference_as_percent_of_the_mean_size": 88.5, "mean_absolute_difference_in_changes_between_members_as_percent_of_their_mean_size": 16.0}}}, {"quantity": "the adsorption energy, in eV", "methods_and_checks": ["Plane-wave PAW DFT on slabs in the DFT code, with no zero-point terms. A learned potential proposed the structures, r²SCAN+rVV10 converged them, and any other method is a single point on those. This sort of step missed our check against measurements. Against 4 measured apparent activation energies, of silanes with silica's OH and of water with Al–CH₃, with zero-point terms added, r²SCAN+rVV10 was off by 0.27 eV on average (31% of their mean size), and too low in 2. On the same structures the error was 0.26 eV (30%) in HSE06-D3(BJ), 0.28 eV (33%) in rev-vdW-DF2, 0.48 eV (56%) in RPBE. Of 5 differences over 0.3 eV between those cases, r²SCAN+rVV10 had the right sign in 3, and was off by 0.45 eV (55%) on average. One reference was measured in supercritical CO₂, and one is our slope through two measured rates. No barrier of a metal precursor, or on a nitride, was checked. As a rough test of energies, one molecule's ligand exchanges in r²SCAN+rVV10 released this share of a whole cycle's measured heat, which includes the film's condensation: 72% for Al₂O₃. RPBE has no dispersion term, so can put a state that dispersion binds, as it does a large adsorbed molecule, far too high. The methods' agreement is therefore also counted without it."], "members": [{"member": "Cl (monomer)", "note": "Its own record lists a doubt. A deeper minimum, in which a bond had already parted, isn't counted. Its largest rise ends at a product far above its lowest. Its barrier is out of a deeper well, in which a ligand has passed to the surface.", "r²SCAN+rVV10": -2.66, "HSE06-D3(BJ)": -2.63, "rev-vdW-DF2": -2.28, "RPBE": -0.52, "ωB97M-V": -2.6}, {"member": "Me (monomer)", "r²SCAN+rVV10": -1.57, "HSE06-D3(BJ)": -1.54, "rev-vdW-DF2": -1.31, "RPBE": -0.27, "ωB97M-V": -1.53}], "agreement": {"margin": 0.03, "all methods but RPBE": {"on_each_member's_sign": {"agree": 2, "disagree": 0}, "on_each_pair's_order": {"agree": 1, "disagree": 0}}, "all methods": {"on_each_member's_sign": {"agree": 2, "disagree": 0}, "on_each_pair's_order": {"agree": 1, "disagree": 0}}, "HSE06-D3(BJ) against r²SCAN+rVV10": {"on_each_member's_sign": {"agree": 2, "disagree": 0}, "on_each_pair's_order": {"agree": 1, "disagree": 0}, "mean_difference": 0.03, "mean_absolute_difference_as_percent_of_the_mean_size": 1.4, "mean_absolute_difference_in_changes_between_members_as_percent_of_their_mean_size": 0.0}, "rev-vdW-DF2 against r²SCAN+rVV10": {"on_each_member's_sign": {"agree": 2, "disagree": 0}, "on_each_pair's_order": {"agree": 1, "disagree": 0}, "mean_difference": 0.32, "mean_absolute_difference_as_percent_of_the_mean_size": 15.1, "mean_absolute_difference_in_changes_between_members_as_percent_of_their_mean_size": 11.0}, "ωB97M-V against r²SCAN+rVV10": {"on_each_member's_sign": {"agree": 2, "disagree": 0}, "on_each_pair's_order": {"agree": 1, "disagree": 0}, "mean_difference": 0.05, "mean_absolute_difference_as_percent_of_the_mean_size": 2.4, "mean_absolute_difference_in_changes_between_members_as_percent_of_their_mean_size": 1.8}, "RPBE against r²SCAN+rVV10": {"on_each_member's_sign": {"agree": 2, "disagree": 0}, "on_each_pair's_order": {"agree": 1, "disagree": 0}, "mean_difference": 1.72, "mean_absolute_difference_as_percent_of_the_mean_size": 81.3, "mean_absolute_difference_in_changes_between_members_as_percent_of_their_mean_size": 77.1}}}, {"quantity": "the reaction energy, in eV", "methods_and_checks": ["Plane-wave PAW DFT on slabs in the DFT code, with no zero-point terms. A learned potential proposed the structures, r²SCAN+rVV10 converged them, and any other method is a single point on those. This sort of step missed our check against measurements. Against 4 measured apparent activation energies, of silanes with silica's OH and of water with Al–CH₃, with zero-point terms added, r²SCAN+rVV10 was off by 0.27 eV on average (31% of their mean size), and too low in 2. On the same structures the error was 0.26 eV (30%) in HSE06-D3(BJ), 0.28 eV (33%) in rev-vdW-DF2, 0.48 eV (56%) in RPBE. Of 5 differences over 0.3 eV between those cases, r²SCAN+rVV10 had the right sign in 3, and was off by 0.45 eV (55%) on average. One reference was measured in supercritical CO₂, and one is our slope through two measured rates. No barrier of a metal precursor, or on a nitride, was checked. As a rough test of energies, one molecule's ligand exchanges in r²SCAN+rVV10 released this share of a whole cycle's measured heat, which includes the film's condensation: 72% for Al₂O₃. RPBE has no dispersion term, so can put a state that dispersion binds, as it does a large adsorbed molecule, far too high. The methods' agreement is therefore also counted without it."], "members": [{"member": "Cl (monomer)", "note": "Its own record lists a doubt. A deeper minimum, in which a bond had already parted, isn't counted. Its largest rise ends at a product far above its lowest. Its barrier is out of a deeper well, in which a ligand has passed to the surface.", "r²SCAN+rVV10": -2.47, "HSE06-D3(BJ)": -2.54, "rev-vdW-DF2": -2.19, "RPBE": -1.42, "ωB97M-V": -2.49}, {"member": "Me (monomer)", "r²SCAN+rVV10": -3.17, "HSE06-D3(BJ)": -3.11, "rev-vdW-DF2": -2.86, "RPBE": -2.14, "ωB97M-V": -3.14}], "agreement": {"margin": 0.03, "all methods but RPBE": {"on_each_member's_sign": {"agree": 2, "disagree": 0}, "on_each_pair's_order": {"agree": 1, "disagree": 0}}, "all methods": {"on_each_member's_sign": {"agree": 2, "disagree": 0}, "on_each_pair's_order": {"agree": 1, "disagree": 0}}, "HSE06-D3(BJ) against r²SCAN+rVV10": {"on_each_member's_sign": {"agree": 2, "disagree": 0}, "on_each_pair's_order": {"agree": 1, "disagree": 0}, "mean_difference": -0.005, "mean_absolute_difference_as_percent_of_the_mean_size": 2.3, "mean_absolute_difference_in_changes_between_members_as_percent_of_their_mean_size": 18.6}, "rev-vdW-DF2 against r²SCAN+rVV10": {"on_each_member's_sign": {"agree": 2, "disagree": 0}, "on_each_pair's_order": {"agree": 1, "disagree": 0}, "mean_difference": 0.295, "mean_absolute_difference_as_percent_of_the_mean_size": 10.5, "mean_absolute_difference_in_changes_between_members_as_percent_of_their_mean_size": 4.3}, "ωB97M-V against r²SCAN+rVV10": {"on_each_member's_sign": {"agree": 2, "disagree": 0}, "on_each_pair's_order": {"agree": 1, "disagree": 0}, "mean_difference": 0.005, "mean_absolute_difference_as_percent_of_the_mean_size": 0.9, "mean_absolute_difference_in_changes_between_members_as_percent_of_their_mean_size": 7.1}, "RPBE against r²SCAN+rVV10": {"on_each_member's_sign": {"agree": 2, "disagree": 0}, "on_each_pair's_order": {"agree": 1, "disagree": 0}, "mean_difference": 1.04, "mean_absolute_difference_as_percent_of_the_mean_size": 36.9, "mean_absolute_difference_in_changes_between_members_as_percent_of_their_mean_size": 2.9}}}]}